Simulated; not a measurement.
{"formula": "Re", "space_group": "P6_3/mmc", "property": "relaxed structure and ground state", "method": {"name": "HSEsol", "program": "dft", "in_general": "The crystal is relaxed with density functional theory in a plane-wave PAW code, using HSEsol, a hybrid of PBEsol with a quarter of exact exchange at short range, with spin. DFT starts from a learned potential's guess (PET-MAD or PET-OMat) where that lies near the starting structure, and from the starting structure too where the guess goes far. A few collinear magnetic orders are tried wherever a moment survives, and the relaxation keeps the starting symmetry unless such an order lowers it. All this is at 0 K, for perfectly ordered crystals, without zero-point energy, spin–orbit coupling, a Hubbard U or long-range dispersion forces. Here r²SCAN relaxes each crystal first and searches its magnetic orders. HSEsol then relaxes it again on a coarser k-mesh, and its energy is corrected to the usual mesh by the change that r²SCAN shows between the two. In HSE06, where we tested it, that leaves an error of about 2 meV per atom in an insulator, and up to 20 in a metal. Where both functionals give a crystal no moments and a gap of over 0.15 eV, and r²SCAN shows that the coarser mesh displaces its structure, that is corrected in the same way.", "caveats": ["HSEsol keeps HSE06's screening length, which HSE06's authors chose partly by its agreement with 13 solids' measured band gaps."]}, "notes": ["HSEsol began from r²SCAN's result, and ran on a coarser k-mesh. Its energy is corrected to the usual mesh by the change that r²SCAN shows between the two, which in a metal leaves it uncertain by 5 to 20 meV per atom."], "structure": {"cell": {"a": 2.734, "c": 4.42}, "sites": [["Re", "2c", "1/3", "2/3", 0.25]], "relaxed_in": "HSEsol", "starting_structure": "a measured one from the Crystallography Open Database", "before_relaxation": {"space_group": "P6_3/mmc", "cell": {"a": 2.761, "c": 4.458}, "sites": [["Re", "2c", "1/3", "2/3", 0.25]]}}, "values": {"volume_Å3_per_atom": 14.31, "density_g_per_cm3": 21.61, "formation_energy_eV_per_atom": 0.0, "band_gap_eV": 0.0, "magnetic_order": "none"}, "measured": ["Measured at an unlisted temperature: a = 2.761 Å and c = 4.458 Å (Wyckoff, Crystal Structures, volume 1, 1963; COD 9008512). The relaxed volume is 2.8% smaller."], "notes_on_the_results": {"notes": ["Relaxed Re: space group P6_3/mmc, 2 atoms in the primitive cell, 14.31 Å³ per atom, 21.61 g/cm³", "Neighbours: Re has 12 Re (6 at 2.72 and 6 at 2.73 Å) [anticuboctahedron].", "Formation energy: 0.000 eV per atom, from hcp Re (space group P6_3/mmc).", "Magnetism: no moments. No lower state with moments came from a search in r²SCAN, or from a start with high spins in HSEsol.", "r²SCAN had relaxed the crystal to 14.70 Å³ per atom.", "Band gap (HSEsol): none, so it is a metal."]}, "run_times": {"this_calculation": ["r²SCAN single point, 5 runs (2 atoms): from 1 s (2,250 k-points, light settings) to 6 s (2,250 k-points, spin-polarised, light settings) on 4 vCPUs, summing to 17 s.", "r²SCAN relaxation, 2 runs (2 atoms, 4 steps): 8 s (3,564 k-points) and 16 s (8,640 k-points) on 4 vCPUs (AMD EPYC).", "HSEsol single point, 3 runs (2 atoms, 1,764 k-points): from 21 s to 41 s (spin-polarised) on 16 vCPUs (AMD EPYC), summing to 1.7 min.", "HSEsol relaxation (2 atoms, 1,764 k-points, 5 steps): 1.9 min on 16 vCPUs (AMD EPYC).", "Together these used 60 vCPU-minutes."]}}